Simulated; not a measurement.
{"material": "amorphous Zn₃₈Sn₂₉Zr₂₈Ga₅ oxide", "family": "amorphous oxide semiconductors", "design": {"base": "Zn", "second": "Sn", "second_percent": 29, "third": "Ga", "third_percent": 5, "fourth": "Zr", "fourth_percent": 28}, "nominal_atomic_percent": {"Ga": 1.93, "O": 61.46, "Sn": 11.18, "Zn": 14.64, "Zr": 10.79}, "method": "One cell of this glass, which learned potentials quenched from the melt and DFT then relaxed. One cell's values scatter about the glass's. Springs kept the hot anions from pairing. So fast a quench leaves more disorder than a real glass has, and the composition may really crystallise or unmix. VASP then calculated the cells in r²SCAN+rVV10 at one k-point, without spin. A cell counts as relaxed if no force is over 0.15 eV/Å. A learned potential proposes how the ions follow a strain or a field, and directions in which it slides are pinned. That can leave one cell's modulus a fifth too high. The moduli are Voigt's averages, an upper bound. Neighbours are counted within 1.32 times the cation's usual distance to its three nearest anions, and their means are over the cations. The mean bond length averages each kind of bond's median. The formation energy is from the elements' crystals and molecules, whose runs had their own cutoff and k-meshes, with no correction. The electrons' responses are plain r²SCAN's. ε∞ is from our DFT code, by perturbation theory on a 3×3×3 mesh, with the cells as VASP had relaxed them. The ions' part of κ is VASP's, with Born charges from a finite field at one k-point. The spectrum is VASP's, of independent electrons on a 3×3×3 mesh, with the empty bands raised by HSE06's shift. Tauc's line is fitted where α is 30,000 to 200,000 per cm, and no gap is given where it ends well below the cells' lowest transitions. The index is at 633 nm, from our DFT code's ε∞, with that spectrum's dispersion.", "check_against_measurements": {"summary": "Against measurements on dense films and bulk glasses of oxides and oxynitrides, this method's mean error, and its root-mean-square error in a change, were: density 1% low and 5% (45 cases); Young's modulus 18% low and 21% (29 cases); index 1% high and 3% (34 cases); dielectric constant κ 3% low and 37% (76 cases); Tauc gap 13% low and 23% (31 cases, and 1 with no value). Over amorphous materials of all sorts, they were 1% high and 2% for 50 bond lengths, and 1% high and 13% for 53 coordination numbers. No formation energy or thermal conductivity was compared. Those cases had ε∞ from VASP's finite field at one k-point, so the index and κ with our DFT code's ε∞ haven't been compared with measurements.", "properties": {"density": {"bar": "met", "least_change_taken_as_resolved": "12%"}, "Young's modulus": {"bar": "missed, with an error in a change of 21% (23% among films), against a bar of 11% and 64% for predicting no change", "least_change_taken_as_resolved": "26%"}, "refractive index": {"bar": "missed, with an error in a change of 4.1% among films, against a bar of 3.5% and 19% for predicting no change", "least_change_taken_as_resolved": "7%"}, "dielectric constant κ": {"bar": "missed, with an error in a change of 37% (45% among films), against a bar of 15% and 90% for predicting no change", "least_change_taken_as_resolved": "57%"}, "mean bond length": {"bar": "missed, with an error in a change of 2.7% among films, against a bar of 2% and 22% for predicting no change", "least_change_taken_as_resolved": "4%"}, "mean coordination number": {"bar": "missed, with an error in a change of 13% (15% among films), against a bar of 10% and 69% for predicting no change", "least_change_taken_as_resolved": "17%"}}}, "atoms_in_the_cell": {"Ga": 2, "O": 62, "Sn": 12, "Zn": 15, "Zr": 10}, "density_g_per_cm3": 5.854, "youngs_modulus_gpa": 123.338, "mean_coordination": 5.487, "mean_bond_length_angstrom": 2.068, "formation_energy_ev_per_atom": -2.245, "static_dielectric_constant": 16.46, "refractive_index": 2.094, "bulk_modulus_gpa": 104.866, "shear_modulus_gpa": 47.293, "electronic_dielectric_constant": 4.227, "hse06_gap_between_levels_at_gamma_ev": 3.374, "failures": [], "structure_from_the_learned_potential": {"cubic_cell_side_angstrom": 10.81, "positions_angstrom": {"Ga": [[4.472, 6.673, 10.165], [4.007, 8.331, 7.528]], "O": [[8.124, 3.208, 4.83], [8.146, 1.804, 9.979], [0.832, 6.51, 4.378], [1.989, 1.359, 3.592], [9.042, 5.638, 2.604], [0.887, 4.992, 1.738], [3.602, 5.419, 0.631], [5.256, 7.383, 3.053], [6.361, 4.944, 2.533], [9.093, 8.361, 2.694], [0.332, 4.125, 7.631], [10.431, 0.809, 9.262], [4.697, 0.988, 10.091], [10.136, 1.534, 6.087], [8.384, 8.653, 8.877], [0.34, 8.718, 9.707], [3.336, 1.628, 5.923], [8.567, 7.363, 0.397], [6.596, 8.971, 1.594], [0.88, 10.331, 5.238], [9.525, 0.445, 3.577], [5.268, 8.304, 9.126], [4.566, 2.955, 3.717], [9.662, 2.549, 1.997], [2.624, 10.72, 9.581], [3.902, 0.043, 1.687], [5.904, 1.547, 5.563], [9.181, 10.317, 0.869], [3.761, 8.327, 0.542], [7.479, 6.858, 4.244], [7.687, 0.202, 7.054], [2.873, 8.264, 3.827], [5.324, 5.306, 9.175], [3.011, 6.997, 6.206], [4.966, 2.681, 7.782], [9.217, 5.493, 5.753], [8.519, 4.664, 10.673], [3.321, 5.461, 3.512], [0.058, 3.294, 10.527], [6.881, 10.419, 10.098], [0.947, 0.66, 0.98], [1.6, 1.208, 7.577], [1.291, 5.688, 9.7], [5.609, 3.299, 0.411], [7.048, 1.111, 2.058], [0.629, 3.371, 4.867], [2.878, 4.38, 6.477], [1.052, 7.787, 1.372], [10.07, 8.472, 5.273], [4.949, 10.286, 3.96], [5.248, 8.291, 6.054], [2.958, 3.012, 1.445], [10.076, 9.866, 7.449], [4.782, 10.376, 7.442], [2.666, 2.837, 9.627], [7.668, 9.955, 4.709], [6.103, 6.703, 0.401], [5.444, 5.137, 5.439], [2.314, 9.276, 7.239], [0.557, 7.099, 7.14], [8.445, 3.294, 7.541], [3.127, 7.087, 8.795]], "Sn": [[9.854, 4.398, 1.305], [4.466, 6.81, 4.795], [1.92, 4.293, 0.171], [9.573, 10.442, 5.506], [4.504, 4.253, 2.172], [5.941, 10.287, 5.742], [9.817, 3.644, 6.09], [0.985, 10.239, 8.483], [6.453, 1.454, 0.183], [1.359, 1.497, 5.486], [4.259, 9.015, 2.463], [1.839, 5.675, 7.708]], "Zn": [[3.928, 1.111, 3.601], [4.53, 3.63, 9.421], [0.73, 2.571, 8.716], [7.33, 2.145, 6.601], [1.875, 4.787, 4.696], [7.191, 4.914, 4.557], [4.356, 9.78, 10.13], [9.988, 1.351, 0.332], [1.869, 7.555, 10.389], [6.674, 4.918, 10.52], [0.318, 1.22, 2.752], [1.871, 6.652, 2.657], [9.963, 7.893, 8.092], [9.028, 3.512, 9.281], [8.242, 2.175, 3.277]], "Zr": [[6.983, 8.392, 10.308], [10.109, 8.53, 0.832], [7.216, 6.845, 2.227], [4.598, 3.291, 5.786], [9.541, 6.793, 4.335], [1.413, 8.328, 5.504], [7.964, 10.113, 2.628], [2.76, 1.189, 0.537], [3.704, 1.119, 7.995], [8.55, 10.76, 8.808]]}}, "structure_relaxed_by_dft": {"cubic_cell_side_angstrom": 10.806, "positions_angstrom": {"Ga": [[4.47, 6.67, 10.161], [4.013, 8.344, 7.531]], "O": [[8.119, 3.207, 4.839], [8.129, 1.797, 9.981], [0.841, 6.508, 4.362], [2.0, 1.365, 3.586], [9.042, 5.637, 2.604], [0.891, 4.99, 1.737], [3.597, 5.421, 0.63], [5.251, 7.351, 3.045], [6.362, 4.928, 2.537], [9.12, 8.374, 2.708], [0.33, 4.124, 7.62], [10.412, 0.814, 9.257], [4.684, 0.989, 10.084], [10.131, 1.534, 6.085], [8.376, 8.647, 8.883], [0.326, 8.713, 9.696], [3.339, 1.625, 5.928], [8.562, 7.369, 0.423], [6.579, 8.954, 1.62], [0.893, 10.338, 5.238], [9.514, 0.456, 3.569], [5.276, 8.305, 9.119], [4.549, 2.948, 3.708], [9.645, 2.554, 1.991], [2.61, 10.712, 9.576], [3.908, 0.045, 1.694], [5.899, 1.55, 5.541], [9.158, 10.315, 0.878], [3.772, 8.326, 0.54], [7.482, 6.878, 4.246], [7.608, 0.214, 7.096], [2.893, 8.278, 3.833], [5.316, 5.302, 9.156], [3.012, 6.989, 6.205], [4.984, 2.665, 7.775], [9.199, 5.49, 5.735], [8.518, 4.668, 10.663], [3.321, 5.456, 3.504], [0.058, 3.296, 10.523], [6.866, 10.411, 10.112], [0.94, 0.652, 0.977], [1.591, 1.201, 7.568], [1.302, 5.673, 9.685], [5.604, 3.297, 0.412], [7.031, 1.107, 2.074], [0.623, 3.37, 4.861], [2.88, 4.367, 6.473], [1.065, 7.79, 1.37], [10.093, 8.476, 5.273], [4.989, 10.274, 3.957], [5.259, 8.287, 6.052], [2.957, 3.006, 1.436], [10.044, 9.875, 7.44], [4.749, 10.363, 7.437], [2.663, 2.823, 9.614], [7.687, 9.953, 4.737], [6.107, 6.686, 0.394], [5.444, 5.138, 5.438], [2.294, 9.264, 7.233], [0.556, 7.082, 7.118], [8.438, 3.307, 7.541], [3.121, 7.099, 8.797]], "Sn": [[9.851, 4.402, 1.299], [4.472, 6.807, 4.801], [1.921, 4.285, 0.168], [9.593, 10.444, 5.489], [4.503, 4.252, 2.169], [5.949, 10.285, 5.76], [9.808, 3.642, 6.087], [0.968, 10.236, 8.474], [6.435, 1.448, 0.196], [1.367, 1.509, 5.479], [4.294, 9.004, 2.455], [1.845, 5.671, 7.695]], "Zn": [[3.949, 1.094, 3.594], [4.525, 3.627, 9.404], [0.729, 2.569, 8.708], [7.313, 2.149, 6.616], [1.873, 4.782, 4.681], [7.223, 4.938, 4.624], [4.353, 9.782, 10.118], [9.967, 1.344, 0.34], [1.866, 7.562, 10.37], [6.671, 4.906, 10.505], [0.318, 1.22, 2.748], [1.889, 6.646, 2.642], [9.947, 7.884, 8.06], [9.039, 3.504, 9.277], [8.223, 2.193, 3.273]], "Zr": [[6.983, 8.384, 10.309], [10.115, 8.537, 0.841], [7.21, 6.814, 2.23], [4.607, 3.282, 5.774], [9.551, 6.808, 4.321], [1.434, 8.335, 5.491], [7.948, 10.106, 2.643], [2.758, 1.18, 0.537], [3.69, 1.126, 8.0], [8.527, 10.763, 8.812]]}}, "run_times": ["r²SCAN response to a field in our DFT code, 4 runs (99 to 101 atoms): 27 to 31 s each on one H100."]}